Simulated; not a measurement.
{"formula": "SrRh6Ga12", "space_group": "R-3m", "property": "relaxed structure and formation energy", "method": {"name": "r²SCAN", "program": "dft", "known_error": "On alloys and other crystals with few anions or none in our tests, it missed measured formation enthalpies by 0.05 eV per atom and volumes by 1.5% on average. Its competing phases and elements may have used any of our builds. Put on one zero, their energies agreed within 0.13 meV per atom in nine of ten, but about one magnetic run in fifty ended in another state."}, "notes": ["A learned potential took the relaxation's first steps, and DFT finished it. No distortion of lower symmetry was looked for, except any that an order of spins or orbitals brings, so the crystal may be unstable against one.", "The hull is built from a list of measured and predicted phases of these elements, in the same method. Most of those were relaxed by a learned potential and then loosely by DFT, which in a few left the potential's cell as it was.", "In our tests the cohesive energies of 22 transition metals missed by 0.4 eV per atom on average, and a compound carries its elements' errors in proportion.", "The states at the Fermi level are averaged over about 0.1 eV.", "A label such as Ga1 counts that element's sites, in the structure's order.", "The formation energy is relative to fcc Sr (ferromagnetic in r²SCAN, unlike the real metal; the moments lower that metal by about 8 meV per Sr atom), fcc Rh and α-Ga.", "Our list of phases has no other structure of this formula, so none was compared."], "structure": {"cell": {"a": 11.336, "c": 8.614}, "sites": [["Sr", "3a", 0, 0, 0], ["Rh", "18h", 0.1382, 0.8618, 0.5884], ["Ga", "18g", 0.3838, 0, 0.5], ["Ga", "18h", 0.0936, 0.9064, 0.3185]], "relaxed_in": "r²SCAN", "before_relaxation": {"source": "a calculated one from the Alexandria database", "space_group": "R-3m", "cell": {"a": 11.445, "c": 8.71}, "sites": [["Sr", "3a", 0, 0, 0], ["Rh", "18h", 0.1387, 0.8613, 0.5878], ["Ga", "18g", 0.3838, 0, 0.5], ["Ga", "18h", 0.0932, 0.9068, 0.3181]]}}, "values": {"formation_energy_eV_per_atom": -0.583, "energy_above_hull_meV_per_atom": 45, "cohesive_energy_eV_per_atom": 4.19, "band_gap_eV": 0.0, "states_at_fermi_level_per_eV_per_atom": 0.26, "unenhanced_sommerfeld_coefficient_mJ_per_K2_per_mol_of_atoms": 0.61, "density_g_per_cm3": 8.01, "volume_Å3_per_atom": 16.82, "magnetic_order": "none", "dimensions_of_bonding": 3, "is_polar": false, "nearest_neighbours_Å": {"Rh–Ga": 2.48, "Sr–Ga": 3.3}, "neighbours": {"Sr": "18 Ga (6 at 3.30 and 12 at 3.81 Å)", "Rh": "8 Ga (7 at 2.48 to 2.55 and 1 at 2.87 Å) and 2 Rh at 3.11 Å", "Ga1": "4 Rh (2 at 2.53 and 2 at 2.55 Å), 7 Ga (3 at 2.63 to 2.71 and 4 at 3.04 to 3.30 Å) and 2 Sr at 3.81 Å", "Ga2": "4 Rh (1 at 2.48, 2 at 2.53 and 1 at 2.87 Å), 7 Ga at 2.71 to 3.30 Å and 1 Sr at 3.30 Å"}, "shortest_distances_of_other_pairs_Å": {"Sr–Rh": 3.89}, "lowest_mixture_of_other_formulas": [{"formula": "Rh3Ga5", "space_group": "P-1", "share_of_atoms": 0.842, "formation_energy_eV_per_atom": -0.633, "structure_is_from": "the Materials Project"}, {"formula": "SrGa2", "space_group": "P6/mmm", "share_of_atoms": 0.158, "formation_energy_eV_per_atom": -0.602, "structure_is_from": "the Materials Project"}], "energy_above_that_mixture_meV_per_atom": 45}, "notes_on_the_results": {"notes": ["No lower state came from starting with parallel spins."]}, "run_times": {"relaxation_and_ground_state": ["The learned potential PET-MAD, first guess at the structure, which DFT may not use (19 atoms): 14 s on 4 vCPUs (Intel Xeon).", "r²SCAN single point, 2 runs (19 atoms): 19 s (100 k-points, light settings) and 24 s (28 k-points, spin-polarised) on 4 vCPUs (Intel Xeon).", "r²SCAN single point, 3 runs (19 atoms): from 10 s (7×7×7 k-mesh) to 25 s (100 k-points, spin-polarised, light settings) on 16 vCPUs, summing to 48 s.", "r²SCAN relaxation (19 atoms, 175 k-points, 6 steps): 21 s on 16 vCPUs (Intel Xeon).", "r²SCAN single point with band energies (19 atoms, 175 k-points, bands at 103 k-points): 21 s on 16 vCPUs (Intel Xeon).", "Together these used 28 vCPU-minutes."]}}